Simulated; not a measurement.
{"formula": "TiCo6Al", "space_group": "P4/mmm", "property": "plasma frequency and Fermi velocity", "method": {"name": "r²SCAN", "program": "The DFT code and BoltzTraP2 26.3.1", "known_error": "In our tests on 28 metals, its plasma frequencies missed the measured ones by 13% in the median and were mostly too high, most of all in the magnets Fe and FeSn, at 1.7 and 2.6 times the measured."}, "notes": ["BoltzTraP2 interpolated the bands from 216 irreducible k-points. The sums over the Fermi surface are at 300 K, without spin–orbit coupling. The plasma frequency is Drude's, unscreened. All electrons are taken to have one mean free path λ, which isn't calculated. Correlations that make electrons heavier are left out.", "These are the figures of the magnetic order that is given, and can change much with that order.", "The remaining notes are on the crystal's structure and ground state.", "r²SCAN puts the magnetic metals Cr, Fe and Co too low in energy beside many of their compounds, so one that has been made can seem unstable, most of all where that element is among its competing phases.", "r²SCAN can give a metal moments that are too large, or that the real one lacks, and can choose the wrong order."], "values": {"plasma_frequency_eV": 3.71, "rms_fermi_velocity_1e5_m_per_s": 3.68, "resistivity_times_mean_free_path_1e-16_ohm_m2": 14.4, "lowest_plasma_frequency_eV": 3.14, "highest_plasma_frequency_eV": 3.97, "resistivity_times_mean_free_path_along_best_axis_1e-16_ohm_m2": 12.3, "resistivity_times_mean_free_path_along_worst_axis_1e-16_ohm_m2": 21.9, "spin_polarisation_of_current_percent": -10}, "structure": {"cell": {"a": 3.603, "c": 7.093}, "sites": [["Ti", "1a", 0, 0, 0], ["Co", "1c", 0.5, 0.5, 0], ["Co", "1d", 0.5, 0.5, 0.5], ["Co", "4i", 0, 0.5, 0.2537], ["Al", "1b", 0, 0, 0.5]], "relaxed_in": "r²SCAN", "starting_structure": "a guess, made by putting other elements into another crystal's structure, and relaxing or resizing it with learned potentials"}, "ground_state": {"method": "r²SCAN", "program": "dft", "energy_above_hull_meV_per_atom": 142, "magnetic_order": "ferrimagnetic"}, "notes_on_the_results": {"notes": ["The plasma frequency is 3.97 eV in the ab plane and 3.14 along c, with a root mean square of 3.71.", "The resistivity times λ is 12.3 × 10⁻¹⁶ Ω m² in the ab plane and 21.9 along c, with a harmonic mean of 14.4.", "The mean plasma frequency is 2.49 eV for the majority spin and 2.75 eV for the minority spin, which add in squares. In these sums the two spins have 0.10 and 0.35 states per eV and atom, with root-mean-square velocities of 5.32 and 3.08 × 10⁵ m/s. With one relaxation time, the current's spin polarisation is 10%, in favour of the minority spin."]}, "run_times": {"this_property": ["r²SCAN single point with band energies, 3 runs (8 atoms, 968 k-points, spin-polarised): from 12 s (bands at 90 k-points) to 19 s (bands at 320 k-points) on 16 vCPUs (AMD EPYC), summing to 49 s.", "BoltzTraP2, band interpolation and Boltzmann transport, 2 runs (8 atoms, 14 bands): 9 s (90 irreducible k-points) and 11 s (216 irreducible k-points) on 4 vCPUs (AMD EPYC).", "Together these used 14 vCPU-minutes."]}}